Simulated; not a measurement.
{"series": "Capture at the levels of Zn_Al in α-Al₂O₃", "what_changes": "the charge", "about": "These values are gathered from the members' own records, and the series may have further members that aren't given here. A pair of members is compared in the methods that have both. The methods disagree on it if two put it in opposite orders, each by more than any stated margin, and it's otherwise too close to tell if one is within that margin. Signs are counted likewise. A percentage is null where the mean size is within the margin. Agreement between methods doesn't show that they're right.", "quantities": [{"quantity": "the level above the valence band, in eV", "methods_and_checks": ["DFT, in supercells of 120 to 224 sites, with the screened hybrid HSE06, r²SCAN with 1/ε∞ of exact exchange (DD-r²SCAN), the middle-range hybrid HISS and plain r²SCAN. Each has its own band edges and its own curves, along the line between the two charges' minima. A small v is a vacancy. HSE06's levels passed their lab check, missing 55 measured ones, mostly in Si, Ge and GaN, by 0.13 eV on average (10% of the gap), while HISS's and r²SCAN's failed it. HSE06's differences within a host missed by 0.14 eV, nearly their own mean size, its only three in oxides were about 0.4 eV too shallow, and no gate oxide or silicon nitride was checked."], "members": [{"member": "(+1/0)", "note": "Its own record has further notes.", "HSE06": 0.57, "r²SCAN": 0.24}, {"member": "(0/-1)", "note": "Its own record has further notes.", "HSE06": 1.02, "DD-r²SCAN": 1.99, "HISS": 1.46, "r²SCAN": 0.76}], "agreement": {"margin": 0.03, "all methods": {"on_each_member's_sign": {"agree": 2, "disagree": 0}, "on_each_pair's_order": {"agree": 1, "disagree": 0}}, "r²SCAN against HSE06": {"on_each_member's_sign": {"agree": 2, "disagree": 0}, "on_each_pair's_order": {"agree": 1, "disagree": 0}, "mean_difference": -0.295, "mean_absolute_difference_as_percent_of_the_mean_size": 37.1, "mean_absolute_difference_in_changes_between_members_as_percent_of_their_mean_size": 15.6}}}, {"quantity": "the mean of the two charges' relaxation energies, in eV", "methods_and_checks": ["DFT, in supercells of 120 to 224 sites, with the screened hybrid HSE06, r²SCAN with 1/ε∞ of exact exchange (DD-r²SCAN), the middle-range hybrid HISS and plain r²SCAN. Each has its own band edges and its own curves, along the line between the two charges' minima. A small v is a vacancy. These missed their lab check: 20 in HSE06, mostly in GaN, were too large by 0.17 eV on average (53% of their mean), as an offset and not a factor, though changes within a host were good to 28%."], "members": [{"member": "(+1/0)", "note": "Its own record has further notes.", "HSE06": 0.75, "r²SCAN": 0.59}, {"member": "(0/-1)", "note": "Its own record has further notes. r²SCAN's rests on an extended curve.", "HSE06": 0.84, "DD-r²SCAN": 1.39, "HISS": 1.36, "r²SCAN": 0.73}], "agreement": {"margin": 0.03, "all methods": {"on_each_member's_sign": {"agree": 2, "disagree": 0}, "on_each_pair's_order": {"agree": 1, "disagree": 0}}, "r²SCAN against HSE06": {"on_each_member's_sign": {"agree": 2, "disagree": 0}, "on_each_pair's_order": {"agree": 1, "disagree": 0}, "mean_difference": -0.135, "mean_absolute_difference_as_percent_of_the_mean_size": 17.0, "mean_absolute_difference_in_changes_between_members_as_percent_of_their_mean_size": 55.6}}}, {"quantity": "the classical barrier to capturing a hole, in eV, where the level is in the gap and the curves give one under 2.5", "methods_and_checks": ["DFT, in supercells of 120 to 224 sites, with the screened hybrid HSE06, r²SCAN with 1/ε∞ of exact exchange (DD-r²SCAN), the middle-range hybrid HISS and plain r²SCAN. Each has its own band edges and its own curves, along the line between the two charges' minima. A small v is a vacancy. These missed their lab check: half of 16 in HSE06 were 0.12 to 2.3 eV where the measured activation energy is under 0.09, so a high one doesn't show that the real capture is slow."], "members": [{"member": "(+1/0)", "note": "Its own record has further notes.", "HSE06": 0.01, "r²SCAN": 0.05}, {"member": "(0/-1)", "note": "Its own record has further notes. HSE06's, HISS's and r²SCAN's rest on an extended curve.", "HSE06": 0.02, "HISS": 0.01, "r²SCAN": 0.0}], "agreement": {"margin": 0.03, "all methods": {"on_each_member's_sign": {"agree": 0, "disagree": 0, "too_close_to_tell": 2}, "on_each_pair's_order": {"agree": 0, "disagree": 0, "too_close_to_tell": 1}}, "r²SCAN against HSE06": {"on_each_member's_sign": {"agree": 0, "disagree": 0, "too_close_to_tell": 2}, "on_each_pair's_order": {"agree": 0, "disagree": 0, "too_close_to_tell": 1}, "mean_difference": 0.01, "mean_absolute_difference_as_percent_of_the_mean_size": null, "mean_absolute_difference_in_changes_between_members_as_percent_of_their_mean_size": null}}}]}